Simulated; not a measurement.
{"formula": "RbTlGa2I4", "space_group": "P2/m", "property": "relaxed structure and formation energy", "method": {"name": "r²SCAN+rVV10", "program": "our DFT code"}, "notes": ["A learned potential took the relaxation's first steps, and DFT finished it. No distortion of lower symmetry was looked for, except any that an order of spins or orbitals brings, so the crystal may be unstable against one.", "The values with spin–orbit coupling rest on a further run, with no atom moved. All the others leave it out. In our tests on six compounds, our DFT code and VASP differed by 0.01 eV per atom on average in the coupling's effect on the formation energy.", "The hull is built from a list of measured and predicted phases of these elements, in the same method. Most of those were relaxed by a learned potential and then loosely by DFT, which in a few left the potential's cell as it was.", "Without spin–orbit coupling, which lowers free atoms of Tl, Pb, Bi and Po, the cohesive energy is too high.", "A label such as Ga1 counts that element's sites, in the structure's order.", "The formation energy is relative to bcc Rb, hcp Tl, α-Ga and solid I₂.", "Our list of phases has no other structure of this formula, so none was compared.", "Without spin–orbit coupling, the gap in r²SCAN+rVV10 of a halide of Tl or Pb is typically about 10% too narrow.", "With spin–orbit coupling a gap in r²SCAN+rVV10 is usually too narrow, so it needn't be nearer the real one than the gap without."], "structure": {"cell": {"a": 8.306, "b": 4.793, "c": 8.451, "beta": 109.08}, "sites": [["Rb", "1a", 0, 0, 0], ["Tl", "1e", 0.5, 0.5, 0], ["Ga", "1f", 0, 0.5, 0.5], ["Ga", "1g", 0.5, 0, 0.5], ["I", "2m", 0.2468, 0, 0.7277], ["I", "2n", 0.2629, 0.5, 0.2762]], "relaxed_in": "r²SCAN+rVV10", "before_relaxation": {"source": "a calculated one from the Alexandria database", "space_group": "P2/m", "cell": {"a": 8.494, "b": 4.911, "c": 8.569, "beta": 109.34}, "sites": [["Rb", "1a", 0, 0, 0], ["Tl", "1e", 0.5, 0.5, 0], ["Ga", "1f", 0, 0.5, 0.5], ["Ga", "1g", 0.5, 0, 0.5], ["I", "2m", 0.2465, 0, 0.7281], ["I", "2n", 0.2621, 0.5, 0.2764]]}}, "values": {"formation_energy_eV_per_atom": -0.719, "energy_above_hull_meV_per_atom": 126, "cohesive_energy_eV_per_atom": 2.6, "band_gap_eV": 2.18, "gap_is_direct": false, "least_direct_gap_eV": 2.21, "density_g_per_cm3": 4.89, "volume_Å3_per_atom": 39.74, "magnetic_order": "none", "formation_energy_with_spin_orbit_eV_per_atom": -0.689, "band_gap_with_spin_orbit_eV": 1.92, "least_direct_gap_with_spin_orbit_eV": 1.95, "dimensions_of_bonding": 3, "is_polar": false, "nearest_neighbours_Å": {"Ga–I": 3.28, "Tl–I": 3.51, "Rb–I": 3.55}, "neighbours": {"Rb": "6 I at 3.55 Å [RbI₆ octahedron, angles 85 to 95°]", "Tl": "6 I at 3.51 Å [TlI₆ octahedron, angles 85 to 95°]", "Ga1": "6 I (2 at 3.32 and 4 at 3.33 Å) [GaI₆ octahedron, angles 86 to 94°]", "Ga2": "6 I at 3.28 Å [GaI₆ octahedron, angles 86 to 94°]", "I1": "3 Ga (1 at 3.28 and 2 at 3.33 Å), 2 Tl at 3.51 Å and 1 Rb at 3.55 Å", "I2": "3 Ga (2 at 3.28 and 1 at 3.32 Å), 1 Tl at 3.51 Å and 2 Rb at 3.55 Å"}, "lowest_mixture_of_other_formulas": [{"formula": "RbGaI3", "space_group": "P2_1/c", "share_of_atoms": 0.625, "formation_energy_eV_per_atom": -1.062, "structure_is_from": "Alexandria"}, {"formula": "TlI", "space_group": "Cmcm", "share_of_atoms": 0.25, "formation_energy_eV_per_atom": -0.724, "structure_is_from": "the Materials Project"}, {"formula": "Ga", "share_of_atoms": 0.125}], "energy_above_that_mixture_meV_per_atom": 126}, "notes_on_the_results": {"notes": ["Through its 6 I, Tl shares edges with 2 Tl and 6 Ga, and corners with 6 Ga. Through its 6 I, Ga1 shares edges with 2 Tl and 6 Ga, and corners with 6 Tl. Through its 6 I, Ga2 shares edges with 4 Tl and 6 Ga. That count leaves out Rb.", "No moments survive from a start with parallel spins.", "The band gap is indirect, from Γ to the zone-boundary point k = (0.5, 0.5, −0.5). The least direct gap lies at the zone-boundary point k = (0.5, 0.5, −0.5). Here k is in the reciprocal axes of the conventional cell."], "on_the_method": {"known_error": "On compounds with a large volume per atom in our tests, it missed measured formation enthalpies by 0.06 eV per atom and volumes by 1.7% on average. Its competing phases and elements may have used any of our builds. Put on one zero, their energies agreed within 0.13 meV per atom in nine of ten, but about one magnetic run in fifty ended in another state."}}, "run_times": {"relaxation_and_ground_state": ["The learned potential PET-MAD, first guess at the structure, which DFT may not use (8 atoms): 12 s on 4 vCPUs (AMD EPYC).", "Our DFT code, r²SCAN+rVV10 single point, 2 runs (8 atoms): 10 s (16 k-points) and 22 s (32 k-points, spin-polarised) on 4 vCPUs (Intel Xeon).", "Our DFT code, r²SCAN+rVV10 relaxation (8 atoms, 32 k-points, 6 steps): 17 s on 4 vCPUs (Intel Xeon).", "Our DFT code, r²SCAN+rVV10 relaxation (8 atoms, 120 k-points, 5 steps): 23 s on 16 vCPUs (Intel Xeon).", "Our DFT code, r²SCAN+rVV10 single point with band energies (8 atoms, 32 k-points, bands at 88 k-points): 17 s on 16 vCPUs (Intel Xeon).", "Our DFT code, r²SCAN+rVV10 single point with band energies (8 atoms, 32 k-points, bands at 27 k-points): 19 s on 4 vCPUs (Intel Xeon).", "Our DFT code, r²SCAN+rVV10+SOC single point with band energies, 2 runs (8 atoms, 16 k-points): 10 s (with a search for the band edges over many further k-points) and 17 s (bands at 10 k-points) on 16 vCPUs (Intel Xeon).", "Together these used 23 vCPU-minutes."]}}